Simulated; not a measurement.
{"formula": "CsTaWO6", "space_group": "Imma", "property": "band gap", "method": {"name": "HSE06, without phonons or spin–orbit coupling, but for the values that name the coupling", "program": "dft", "known_error": "In our tests on 35 oxides of early transition metals to which it gave over 4 eV, HSE06's gap was always wider than the measured one, mostly an edge of absorption, by 1.0 eV on average."}, "notes": ["HSE06's band edges were sought on its k-mesh, at points where the ground state's bands lie at or near their edges, and where its own levels pointed to a narrower gap. So a place that symmetry doesn't fix is usually taken from those bands, and is only rough.", "The change that spin–orbit coupling makes to the gap is from HSE06 made self-consistent with it.", "Coordinates of k are in the reciprocal axes of the conventional cell."], "values": {"band_gap_eV": 4.22, "gap_type": "indirect", "valence_top_at": "near k = (0, 0.67, 0)", "conduction_bottom_at": "Γ", "least_direct_gap_eV": 4.33, "least_direct_gap_at": "zone-boundary point k = (0, 0, 1)", "band_gap_with_spin_orbit_eV": 4.1, "least_direct_gap_with_spin_orbit_eV": 4.25}, "measured": ["Measured on CsTaWO6 (alloy, Fd-3m): band gap 3.5 eV (diffuse reflectance).", "Measured on CsTaWO6 (defect pyrochlore, Fd-3m): optical gap 3.8 eV (powder, undoped)."], "structure": {"cell": {"a": 7.31, "b": 7.376, "c": 10.401}, "sites": [["Cs", "4e", 0, 0.25, 0.6276], ["Ta", "4a", 0, 0, 0], ["W", "4c", 0.25, 0.25, 0.25], ["O", "4e", 0, 0.25, 0.3075], ["O", "4e", 0, 0.25, 0.9366], ["O", "16j", 0.1895, 0.0686, 0.1275]], "relaxed_in": "r²SCAN", "starting_structure": "a calculated one from the Materials Project"}, "ground_state": {"method": "r²SCAN", "program": "dft", "energy_above_hull_meV_per_atom": 7, "band_gap_eV": 3.25, "band_gap_with_spin_orbit_eV": 3.13, "magnetic_order": "none"}, "notes_on_the_results": {"notes": ["The remaining notes are on the crystal's structure and ground state.", "The crystal lies 7 meV per atom above another structure of this formula, one from our own calculations in space group Ima2."]}, "run_times": {"this_property": ["HSE06 single point with band energies, 2 runs (18 atoms): 12 s (16 k-points, bands at 1 k-point) and 16 s (3×3×3 k-mesh, bands at 6 k-points) on 16 vCPUs (AMD EPYC).", "HSE06+SOC single point with band energies (18 atoms, 16 k-points, bands at 1 k-point): 1.8 min on 16 vCPUs (Intel Xeon).", "Together these used 36 vCPU-minutes."]}}